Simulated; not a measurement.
{"formula": "HgCl2·H2O", "space_group": "Cmc2_1", "property": "relaxed structure and formation energy", "method": {"name": "r²SCAN+rVV10", "program": "dft", "known_error": "On molecular and organic crystals with hydrogen in our tests, none with a Hubbard U, it put 14 formation energies 0.1 eV per atom below their measured enthalpies, and made volumes 5% too small, on average. Its competing phases and elements may have used any of our builds. Put on one zero, their energies agreed within 0.13 meV per atom in nine of ten, but about one magnetic run in fifty ended in another state."}, "notes": ["The values with spin–orbit coupling rest on a further run, with no atom moved. All the others leave it out.", "The hull is built from a list of measured and predicted phases of these elements, in the same method. Most of those were relaxed by a learned potential and then loosely by DFT, which in a few left the potential's cell as it was.", "The formation energy leaves out zero-point energy, which matters with so much hydrogen.", "Our list of phases has no other structure of this formula, so none was compared.", "The gap in r²SCAN+rVV10 is typically 20 to 30% too narrow, by our tests."], "caution": "Some of these results are doubtful; see the notes after them.", "structure": {"cell": {"a": 8.712, "b": 6.984, "c": 7.055}, "sites": [["Hg", "4a", 0, 0.0925, 0], ["O", "4a", 0, 0.4266, 0.0498], ["H", "8b", 0.0892, 0.4547, 0.1288], ["Cl", "8b", 0.1999, -0.065, 0.7811]], "relaxed_in": "r²SCAN+rVV10", "before_relaxation": {"source": "a calculated one from the Alexandria database", "space_group": "Cmc2_1", "cell": {"a": 8.826, "b": 8.184, "c": 7.514}, "sites": [["Hg", "4a", 0, 0.0594, 0], ["O", "4a", 0, 0.3534, 0.0493], ["H", "8b", 0.0891, 0.3881, 0.1186], ["Cl", "8b", 0.2009, 0.0033, 0.7505]]}}, "values": {"formation_energy_eV_per_atom": -0.876, "energy_above_hull_meV_per_atom": 80, "cohesive_energy_eV_per_atom": 2.69, "band_gap_eV": 2.25, "gap_is_direct": false, "least_direct_gap_eV": 2.4, "density_g_per_cm3": 4.48, "volume_Å3_per_atom": 17.88, "magnetic_order": "none", "formation_energy_with_spin_orbit_eV_per_atom": -0.871, "band_gap_with_spin_orbit_eV": 2.23, "least_direct_gap_with_spin_orbit_eV": 2.36, "dimensions_of_bonding": 1, "is_polar": true, "nearest_neighbours_Å": {"O–H": 0.98, "H–Cl": 2.26, "Hg–O": 2.36}, "neighbours": {"Hg": "1 O at 2.36 Å and 4 Cl (2 at 2.57 and 2 at 2.65 Å) [distorted HgOCl₄ square pyramid]", "O": "2 H at 0.98 Å (106° apart) and 1 Hg at 2.36 Å", "H": "1 O at 0.98 Å, facing 1 Cl at 2.26 Å (O–H···Cl 170°)", "Cl": "1 H at 2.26 Å (bonded to another atom) and 2 Hg at 2.57 and 2.65 Å (Hg–Cl–Hg 92°)"}, "shortest_distances_of_other_pairs_Å": {"Hg–Hg": 3.76}, "lowest_mixture_of_other_formulas": [{"formula": "HgCl2", "space_group": "Pnma", "share_of_atoms": 0.5, "formation_energy_eV_per_atom": -0.845, "structure_is_from": "the Materials Project"}, {"formula": "H2O", "space_group": "R-3", "share_of_atoms": 0.5, "formation_energy_eV_per_atom": -1.067, "structure_is_from": "the Materials Project"}], "energy_above_that_mixture_meV_per_atom": 80}, "notes_on_the_results": {"notes": ["DFT reaches this structure both by itself and after a learned potential has taken the relaxation's first steps. No distortion of lower symmetry was looked for, except any that an order of spins or orbitals brings, so the crystal may be unstable against one.", "The crystal's relaxation moved far from the starting structure.", "Through its 1 O and 4 Cl, Hg shares edges with 2 Hg.", "The strongest bonds, judged by their lengths, form chains, and the shortest contact between those is H–Cl at 2.26 Å. Between atoms other than H it is O–Cl at 3.23 Å.", "The formation energy is relative to solid Hg, O₂ molecules, H₂ molecules and Cl₂ molecules.", "No moments survive from a start with parallel spins.", "The band gap is indirect, from the zone-boundary point k = (1, 0, 0) to Γ. The least direct gap lies at Γ. Here k is in the reciprocal axes of the conventional cell."]}, "run_times": {"relaxation_and_ground_state": ["The learned potential PET-MAD, first guess at the structure, which DFT may not use (12 atoms): 22 s on 4 vCPUs (AMD EPYC).", "r²SCAN+rVV10 single point, 3 runs (12 atoms): from 10 s (32 k-points) to 22 s (32 k-points, spin-polarised) on 4 vCPUs (Intel Xeon), summing to 52 s.", "r²SCAN+rVV10 relaxation, 4 runs (12 atoms): from 16 s (32 k-points, 5 steps) to 50 s (36 k-points, 13 steps) on 4 vCPUs (Intel Xeon), summing to 1.9 min.", "r²SCAN+rVV10 relaxation (12 atoms, 192 k-points, 2 steps): 26 s on 16 vCPUs (Intel Xeon).", "r²SCAN+rVV10 single point with band energies (12 atoms, 48 k-points, bands at 70 k-points): 9 s on 16 vCPUs (Intel Xeon).", "r²SCAN+rVV10 single point with band energies (12 atoms, 48 k-points, bands at 14 k-points): 16 s on 4 vCPUs (Intel Xeon).", "r²SCAN+rVV10+SOC single point with band energies (12 atoms, 32 k-points, bands at 12 k-points): 10 s on 16 vCPUs (Intel Xeon).", "Together these used 25 vCPU-minutes."]}}